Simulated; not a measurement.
{"formula": "Ba2Ga6O11", "space_group": "Pnnm", "property": "point defect", "of": {"defect": "La on Ba's site", "site": ["Ba", "4g", 0.3936, 0.6402, 0]}, "method": {"name": "HSE06 supercell at one k-point, with the atoms held where r²SCAN left them after a search in PBEsol, and corrected for its size", "program": "VASP 6.6.1, with our DFT code for the band gap and the permittivities, and pydefect 0.10.1 for the correction"}, "notes": ["Charges from +1 to −1 were calculated, in a supercell of 152 atoms whose images lie 10.2 Å apart. There, at one mean-value k-point, away from Γ, VASP relaxed twelve defect structures with PBEsol, and then, with r²SCAN, the best at each charge that the defect held. A relaxation stops, often at its first step in the second functional, once it is predicted to gain under 4 meV more in the first or 8 meV in the second, and that gain is counted. One that runs out of steps may have up to 50 meV left. The size correction (after Kumagai and Oba) uses a static permittivity of 11.5 to 13.1 by axis. Of two sites it is on the one that is lowest at a charge of +1, by 0.33 eV in PBEsol. Its other charges were started only there, and on another site its levels may differ.", "This La has its usual valence at a charge of +1, so at −1 the last electrons may be trapped on the host's atoms beside it. Only the nearest neighbours are listed, so longer bonds may be left out.", "The remaining notes are on the crystal's structure and ground state.", "The gap in r²SCAN is typically 20 to 30% too narrow, by our tests."], "caution": "Some of these results are doubtful; see the notes after them.", "structure": {"cell": {"a": 5.096, "b": 22.998, "c": 8.805}, "sites": [["Ba", "4g", 0.0335, 0.155, 0], ["Ba", "4g", 0.3936, 0.6402, 0], ["Ga", "2a", 0, 0, 0], ["Ga", "2c", 0, 0.5, 0], ["Ga", "4e", 0, 0, 0.3328], ["Ga", "8h", 0.0103, 0.4272, 0.3207], ["Ga", "8h", 0.1137, 0.2868, 0.2058], ["O", "4g", 0.0605, 0.2989, 0], ["O", "4g", 0.3275, 0.0546, 0], ["O", "4g", 0.3279, 0.456, 0], ["O", "8h", 0.0063, 0.6529, 0.3208], ["O", "8h", 0.0278, 0.7835, 0.2632], ["O", "8h", 0.1442, 0.951, 0.1633], ["O", "8h", 0.1777, 0.548, 0.1576]], "relaxed_in": "r²SCAN", "starting_structure": "a calculated one from the Materials Project"}, "values": {"host_band_gap_eV": 4.54, "stable_charges": null, "transition_levels": [{"charges": "+1/-1", "above_valence_band_eV": null, "below_conduction_band_eV": null}]}, "ground_state": {"method": "r²SCAN", "program": "our DFT code", "energy_above_hull_meV_per_atom": 0, "magnetic_order": "none"}, "notes_on_the_results": {"notes": ["VASP then ran HSE06 on two of the defect's structures and on the perfect cell, with the atoms held. Those are the states that were stable in r²SCAN or might become so, with any other spin that lay lowest in PBEsol but that neither of the two could hold, and the hybrid hasn't tested any other charge. The valence-band top is the perfect cell's highest level, moved by r²SCAN's step from its k-point to the true top, and the gap of 4.5 eV is HSE06's by our DFT code.", "The study in r²SCAN has these doubts. At a charge of −1, but for the move of the conduction-band bottom to HSE06's, electrons are bound hardly more deeply than in the perfect crystal, if at all, and may lie on the host. So that charge isn't counted. Whether a charge more negative than +1 is stable isn't known, since that turns on an energy that this method can't give. The hybrid ran only on its structures, so a level beside a charge of −1 isn't settled here either.", "As the Fermi level rises through the gap, the defect's charge seems to go from +1 to −1. (+1/−1) isn't settled, and came out 4.41 eV above the valence-band top and 0.13 eV below the conduction-band bottom. It takes more than one electron at once, but there the charge 0 lies 0.10 eV higher by a hydrogen-like estimate, so near that a negative U isn't shown.", "Counting from the valence-band top, the study from r²SCAN's energies, in the same gap, has (+1/−1) at 4.29 eV. Not all of that study's levels are settled.", "At a charge of +1, it has 7 O at 2.41 to 2.74 Å, where Ba had 7 O at 2.63 to 3.11 Å. At a charge of −1, it has 7 O at 2.13 to 2.80 Å, where Ba had 7 O at 2.63 to 3.11 Å, and one O atom has moved 1.3 Å towards the defect's site.", "Where La has a partly filled d or f shell, its levels are less sure, since its structures and spins come from semilocal functionals, and a hybrid too can misplace such a shell. At a charge of −1 the extra electrons spread widely from each of the search's usual starting structures that settled in PBEsol, whose conduction band lies too low. So four distorted starting structures were relaxed again at a k-point where that band lies 0.72 eV higher. The lowest structure that kept those electrons localised was relaxed in r²SCAN at the usual k-point, and kept them there too.", "HSE06 often makes so wide a gap too narrow, by a few tenths of an eV or, in the widest, by over 2 eV, so levels may lie further from one edge or both than is given, and one just inside the true gap may be missed."], "on_the_method": {"known_error": "Twenty donors' levels were 0.13 eV from measured ones on average, but the eight deeper than 0.1 eV were 0.3 off and the worst 1.2."}}, "run_times": {"this_property": ["Our DFT code, r²SCAN single point (76 atoms, 15 k-points): 15 s on 16 vCPUs (AMD EPYC).", "Our DFT code, HSE06 single point with band energies (76 atoms, 6 k-points, bands at 1 k-point): 6.0 min on 32 vCPUs (Intel Xeon).", "Our DFT code, r²SCAN single point with band energies (76 atoms, 24 k-points, bands at 4 k-points): 31 s on 16 vCPUs (AMD EPYC).", "Our DFT code, r²SCAN DFPT Γ-point phonons, permittivity and Born charges with their ground state (76 atoms, 15 k-points, further k-points of its own for the field's response): 10 min on 16 vCPUs (AMD EPYC).", "pydefect, finite-size charge corrections, 19 runs: 2 to 5 s each on 4 vCPUs, summing to 62 s.", "Its runs, timed or not, include those on the perfect crystal, and the semilocal search for the defect's structures."]}}